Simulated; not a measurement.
{"formula": "C3H13CaO11P", "space_group": "P2_1", "property": "band gap", "method": {"name": "HSE06, without phonons or spin–orbit coupling, but for the values that name the coupling", "program": "dft"}, "notes": ["Coordinates of k are in the reciprocal axes of the conventional cell."], "values": {"band_gap_eV": 6.69, "gap_type": "indirect", "valence_top_at": "zone-boundary point k = (0.5, 0, −0.5)", "conduction_bottom_at": "Γ", "least_direct_gap_eV": 6.9, "least_direct_gap_at": "zone-boundary point k = (0.5, 0, −0.5)", "band_gap_with_spin_orbit_eV": 6.69}, "structure": {"cell": {"a": 5.695, "b": 7.644, "c": 12.307, "beta": 103.21}, "sites": [["Ca", "2a", 0.2468, 0.0012, 0.2205], ["H", "2a", 0.0641, 0.8261, 0.8083], ["H", "2a", 0.0606, 0.8107, 0.397], ["H", "2a", 0.0536, 0.803, 0.0003], ["H", "2a", 0.1488, 0.4184, 0.6755], ["H", "2a", 0.1403, 0.4389, 0.9937], ["H", "2a", 0.1004, 0.1892, 0.4208], ["H", "2a", 0.1323, 0.1551, 0.7335], ["H", "2a", 0.2371, 0.6759, 0.8581], ["H", "2a", 0.251, 0.5082, 0.3911], ["H", "2a", 0.4275, 0.2624, 0.0801], ["H", "2a", 0.4265, 0.0221, 0.5848], ["H", "2a", 0.4648, 0.2879, 0.5262], ["H", "2a", 0.4681, 0.081, 0.0258], ["C", "2a", 0.3307, 0.6795, 0.585], ["C", "2a", 0.4146, 0.4433, 0.3796], ["C", "2a", 0.4421, 0.2658, 0.4362], ["P", "2a", 0.4939, 0.0597, 0.8058], ["O", "2a", 0.0018, 0.8818, 0.0521], ["O", "2a", 0.016, 0.3371, 0.6817], ["O", "2a", 0.0673, 0.7138, 0.8457], ["O", "2a", 0.131, 0.7395, 0.5323], ["O", "2a", 0.2108, 0.0403, 0.7614], ["O", "2a", 0.2456, 0.1546, 0.3929], ["O", "2a", 0.3599, 0.5585, 0.6558], ["O", "2a", 0.394, 0.4157, 0.2626], ["O", "2a", 0.4319, 0.7394, 0.2188], ["O", "2a", 0.434, 0.4907, 0.0764], ["O", "2a", 0.4557, 0.1373, 0.0968]], "relaxed_in": "r²SCAN+rVV10", "starting_structure": "a measured one from the Crystallography Open Database"}, "ground_state": {"method": "r²SCAN+rVV10", "program": "dft", "energy_above_hull_meV_per_atom": 74, "band_gap_eV": 5.39, "magnetic_order": "none"}, "notes_on_the_results": {"notes": ["Spin–orbit coupling doesn't change the gap in r²SCAN on this structure, and so is taken not to change HSE06's."], "on_the_method": {"known_error": "In our tests on 19 crystals other than halides to which it gave over 6 eV, HSE06 missed the measured gap, mostly an edge of absorption, by 0.65 eV on average, and was usually too narrow."}}, "run_times": {"this_property": ["HSE06 single point with band energies (58 atoms, 18 k-points, bands at 6 k-points): 48 s on 16 vCPUs (AMD EPYC).", "r²SCAN single point, 2 runs (58 atoms): 12 s (24 k-points) and 29 s (72 k-points) on 16 vCPUs (AMD EPYC).", "r²SCAN single point with band energies, 2 runs (58 atoms, 24 k-points): 28 s (bands at 28 k-points) and 49 s (bands at 74 k-points) on 16 vCPUs (AMD EPYC).", "r²SCAN+SOC single point with band energies (58 atoms, 24 k-points, with a search for the band edges over many further k-points): 3.5 min on 16 vCPUs (AMD EPYC).", "Together these used 1.7 vCPU-hours.", "Of these, the runs added for a study of the band edges with spin–orbit coupling (methods run: r²SCAN, r²SCAN+SOC) used 87 vCPU-minutes.", "A calculation may also rest on runs that weren't added for it."]}}